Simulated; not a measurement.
{"material": "A free film of rutile (P4₂/mnm) GeO2 with (110) faces, 4 layers of cations thick, in a 2×1 cell, at its crystal's own lattice, with 1 × (NH3 taken up) on each face of the cell", "series": ["A free film of a compound in the phase rutile (P4₂/mnm) with (110) faces, 4 layers of cations thick, in a 2×1 cell, at its crystal's own lattice, with 1 × (NH3 taken up) on each face of the cell. What changes is the compound.", "A free film of rutile (P4₂/mnm) GeO2 with (110) faces, 4 layers of cations thick, in a 2×1 cell, at its crystal's own lattice, with both faces ended alike. What changes is the ending.", "A free film of rutile (P4₂/mnm) GeO2 with (110) faces, 4 layers of cations thick, in a 2×1 cell, at its crystal's own lattice, with n × (NH3 taken up) on each face of the cell. What changes is the number n."], "method": "Plane-wave PAW DFT in VASP 6.6.1, with static nuclei and a 600 eV cutoff, on a neutral periodic film of Ge16O32H6N2 with 14 Å of vacuum and a dipole correction. It was cut from the crystal's r²SCAN+rVV10 structure (indexed on a cell of 4.404, 4.404 and 2.875 Å at 90.0°, 90.0° and 90.0°), with a face of 5.749 × 6.228 Å at 90.0°. Energies are on a 3×3 k-mesh. Levels are on a 3×4 one with Γ, which can miss a band's edge, and so are HSE06's energies, as differences from r²SCAN+rVV10's. One-shot HSE06 is HSE06's energy and levels on r²SCAN+rVV10's orbitals, without self-consistency. There is no vibrational energy, substrate or electrode. The learned potential PET-MAD, with an electrostatic term of ours, relaxed 486 arrangements of a face on 1 cut of the crystal, with the inside held, and then 48 whole films. It also relaxed 2 starts made from the forms that like films take at another thickness or strain, in a smaller cell or in a like compound. With steps from PET-MAD, r²SCAN+rVV10 relaxed 3 structures, and this is the lowest that keeps the phase. The others ended +0.13 and +0.15 eV from it. No larger cell was searched, and no other phase unless this film or a like one fell into it. Its cations were cut only as they can be in the face's smallest cell. Every atom was free, with no symmetry. The other functionals' values are single points on that structure and on its crystal's. By our own marks, a film keeps its phase if at most a twentieth of its middle layers' bonds break, as few are new, and as vectors they lie within 0.35 Å of the crystal's on average. A bond that moves by over 1.2 Å counts as broken.", "known_errors": ["r²SCAN+rVV10's adsorption energies of water, with no vibrations, against 10 heats measured on oxides' powders: 39% off on average (our mark is 25%), and 10 are too large in size; the changes between them are 59% off (mark 50%), and 26 of 33 go the right way. This missed our marks.", "r²SCAN+rVV10's adsorption energies of water and ammonia, with no vibrations, against 6 from thermal desorption off single faces of TiO2 and MgO: 24% off on average (our mark is 25%), and 5 are too large in size; the changes between them are 40% off (mark 50%), and 6 of 6 go the right way. This met our marks.", "r²SCAN+rVV10's surface energies with water, against 7 measured on powders: 62% off on average (our mark is 25%), and 0 are too large in size; the changes between them are 92% off (mark 50%), and 13 of 17 go the right way. This missed our marks.", "The crystals' ionisation energies in HSE06, one-shot or self-consistent, against 9 from photoemission on oxides and GaN: 7% off on average (our mark is 10%), and 3 are too large in size; the changes between them are 71% off (mark 50%), and 24 of 27 go the right way. This missed our marks.", "A search with twice the effort, from another seed, found a lower form, by over 0.02 J/m², in 3 of 34 films with an ending or moved ions that keep their phase. The largest gain was 0.09 J/m², or 8% of their mean surface energy.", "The records give the forms so found, but a film with no such start may have missed as much.", "With hydrogen on the faces, the levels depend on which of several nearly tied arrangements is lowest. In 33 of our first 94 watered films with several forms, those within 0.1 eV of each other differed by over 0.5 eV in the vacuum's step, and by up to 1.9 eV, or 30% of an ionisation energy.", "In PBEsol, Quantum ESPRESSO's energies for each area differ from VASP's by 1.1% on average, in 82 of our bare films.", "On average over the 15 of our bare GeO2 films that had both, one-shot HSE06 differs from self-consistent HSE06 by 0.5% in the energy for each area, +0.01 eV (+0.1%) in the ionisation energy and -0.02 eV (-0.6%) in the gap."], "thickness_at_the_crystal's_density_nm": 1.25, "r²SCAN+rVV10_phase": "Of the 60 bonds that its middle has as cut, it has broken 0, and it has made 0 new. As vectors they lie 0.08 Å from the crystal's. The coordination there is 6.0. So it keeps its phase.", "energies": {"about": "The film's energy over that of its crystal and the gases, for the area of its two faces, so it's their mean. The cell takes up 2 NH3, as free molecules at 0 K.", "surface_energy_J_per_m2": {"r²SCAN+rVV10": 0.636, "r²SCAN": 0.458, "PBEsol": 0.32, "LDA": 0.408, "one-shot HSE06": 0.397, "spread_as_percent_of_the_main_value": 50}, "the_compound's_usual_phase": "rutile (P4₂/mnm)", "the_film's_energy_over_that_phase's_crystal_and_the_gases_meV_per_cation": {"r²SCAN+rVV10": 177.6, "r²SCAN": 128.0, "PBEsol": 89.3, "LDA": 114.0, "one-shot HSE06": 110.9}, "coverage": "2.79 × (NH3 taken up) per nm²", "energy_of_the_change_from_the_bare_film_eV": {"for": "each (NH3 taken up)", "r²SCAN+rVV10": -1.759, "r²SCAN": -1.562, "PBEsol": -1.518, "LDA": -1.941, "one-shot HSE06": -1.408, "methods_agree_on_the_sign": "yes"}}, "r²SCAN+rVV10_stress": {"about": "The film's stress beyond its crystal's, as the mean of its two faces. It's positive where a face would shrink, and x is along the cell's first axis.", "surface_stress_N_per_m": {"xx": 2.94, "yy": -1.06, "xy": 0.0}}, "levels_eV": {"the_top's_vacuum_over_the_bottom's": {"r²SCAN+rVV10": 0.0, "r²SCAN": 0.0, "PBEsol": 0.0, "LDA": 0.0}, "about_the_edges": "Against the vacuum beside each face. The film's own edges are its last filled and first empty levels, wherever in the film they lie. The crystal's edges are those of the bulk, placed by the mean potential at the middle layers' cations, so they leave out surface states and confinement.", "the_film's_own_edges": {"r²SCAN+rVV10": {"top": {"ionisation_energy": 5.81, "electron_affinity": 3.25}, "bottom": {"ionisation_energy": 5.81, "electron_affinity": 3.25}, "gap": 2.56}, "one-shot HSE06": {"top": {"ionisation_energy": 6.71, "electron_affinity": 2.94}, "bottom": {"ionisation_energy": 6.71, "electron_affinity": 2.94}, "gap": 3.77}}, "the_crystal's_edges": {"r²SCAN+rVV10": {"top": {"ionisation_energy": 5.88, "electron_affinity": 3.42}, "bottom": {"ionisation_energy": 5.88, "electron_affinity": 3.42}, "gap": 2.46}, "one-shot HSE06": {"top": {"ionisation_energy": 6.78, "electron_affinity": 3.1}, "bottom": {"ionisation_energy": 6.77, "electron_affinity": 3.09}, "gap": 3.68}}, "change_in_the_crystal's_ionisation_energy_from_the_bare_film_as_the_faces'_mean": {"r²SCAN+rVV10": -2.66, "one-shot HSE06": -2.66, "methods_agree_on_the_sign": "yes"}}, "r²SCAN+rVV10_structure": {"about": "Coordinations are Hoppe's effective ones, with their weighted bond lengths. An anion's charge is Bader's, with its hydrogens'. A face's anions are those down to 1.2 Å under its outer layer of cations.", "space_group_within_0.05_A": "Pm", "its_cut_leaves_two_like_faces": true, "the_crystal": {"coordination": 6.0, "bond_A": 1.887, "bader_charge_e": 2.6, "anions": ["8 O on 3 cations at 1.89 Å, -1.30 e"]}, "layers_of_cations_from_the_top": {"coordination": [5.6, 6.0, 6.0, 5.6], "bond_A": [1.886, 1.887, 1.887, 1.886], "bader_charge_e": [2.53, 2.59, 2.59, 2.53]}, "spacings_between_them_A": [3.132, 3.129, 3.131], "their_changes_from_the_crystal's_percent": [0.6, 0.5, 0.5], "each_face's_anions_and_any_foreign_ones_inside": {"top": ["1 NH3 on 1 cation at 2.05 Å, +0.17 e", "2 O on 2 cations at 1.82 Å, -1.26 e", "6 O on 3 cations at 1.90 Å, -1.29 e"], "bottom": ["1 NH3 on 1 cation at 2.05 Å, +0.17 e", "2 O on 2 cations at 1.82 Å, -1.26 e", "6 O on 3 cations at 1.90 Å, -1.29 e"]}, "cell_A": [[5.749, 0.0, 0.0], [0.0, 6.228, 0.0], [0.0, 0.0, 28.2]], "fractional_positions": {"H": "0.3593 0.5271 0.7525; 0.6456 0.5272 0.7524; 0.5024 0.2949 0.7421; 0.5020 0.7908 0.2580; 0.6453 0.0229 0.2475; 0.3590 0.0230 0.2475", "N": "0.5023 0.4595 0.7376; 0.5020 0.9556 0.2624", "O": "0.0018 0.9999 0.7115; 0.5019 0.0050 0.7114; 0.2463 0.6846 0.6703; 0.7573 0.6847 0.6703; 0.2441 0.3079 0.6671; 0.7595 0.3078 0.6670; 0.5018 0.9937 0.6251; 0.0019 0.9921 0.6241; 0.5018 0.5008 0.5980; 0.0019 0.5025 0.5948; 0.7511 0.1947 0.5561; 0.2525 0.1947 0.5561; 0.7507 0.8037 0.5554; 0.2529 0.8036 0.5554; 0.5019 0.4991 0.5106; 0.0018 0.4990 0.5105; 0.0018 0.9980 0.4895; 0.5019 0.9979 0.4894; 0.2529 0.3027 0.4448; 0.7506 0.3027 0.4448; 0.2524 0.6937 0.4437; 0.7511 0.6938 0.4437; 0.0019 0.0019 0.4052; 0.5018 0.0000 0.4020; 0.0018 0.4890 0.3759; 0.5018 0.4907 0.3749; 0.7595 0.8048 0.3332; 0.2441 0.8048 0.3331; 0.7573 0.1816 0.3295; 0.2463 0.1816 0.3295; 0.5019 0.5021 0.2886; 0.0018 0.4972 0.2885", "Ge": "0.2492 0.9971 0.6717; 0.7545 0.9971 0.6716; 0.5017 0.4956 0.6653; 0.0018 0.4981 0.6575; 0.5017 0.9987 0.5591; 0.0018 0.9983 0.5581; 0.7489 0.4995 0.5523; 0.2549 0.4995 0.5523; 0.2549 0.9986 0.4477; 0.7489 0.9986 0.4477; 0.0017 0.4973 0.4419; 0.5017 0.4977 0.4409; 0.0018 0.9951 0.3425; 0.5018 0.9926 0.3347; 0.7546 0.4939 0.3284; 0.2492 0.4939 0.3284"}}, "run_times": ["a crystal's r²SCAN+rVV10 relaxation in VASP, with steps from PET-MAD (6 atoms): 347 s on 16 vCPUs (AMD EPYC).", "a search of the faces with the learned potential PET-MAD, 5 runs (24 to 56 atoms): 70 to 213 s each on 16 vCPUs (Intel Xeon).", "a film's r²SCAN+rVV10 relaxation in VASP, with steps from PET-MAD (24 atoms): 463 s on 16 vCPUs (AMD EPYC).", "a film's r²SCAN+rVV10 relaxation in VASP, with steps from PET-MAD, 3 runs (56 atoms): 691 to 1,019 s each on 32 vCPUs (AMD EPYC, Intel Xeon).", "relaxations with the learned potential PET-MAD, 2 runs (56 atoms): 32 to 41 s each on 8 vCPUs (AMD EPYC).", "a film's single points in VASP, in r²SCAN+rVV10, r²SCAN, PBEsol and the LDA, with Bader's charges by critic2 (56 atoms): 1,464 s on 32 vCPUs (AMD EPYC).", "a film's one-shot HSE06 single point in VASP, after one in r²SCAN+rVV10 (56 atoms): 1,633 s on 32 vCPUs (AMD EPYC).", "a crystal's single points in VASP, in r²SCAN+rVV10, r²SCAN, PBEsol and the LDA, with Bader's charges by critic2, 2 runs (6 to 12 atoms): 170 to 456 s each on 8 vCPUs (AMD EPYC, Intel Xeon).", "a crystal's one-shot HSE06 single point in VASP, after one in r²SCAN+rVV10, 3 runs (6 to 12 atoms): 287 to 627 s each on 16 vCPUs (AMD EPYC, Intel Xeon).", "a crystal's single points in VASP, in r²SCAN+rVV10, r²SCAN, PBEsol and the LDA, with Bader's charges by critic2 (6 atoms): 267 s on 16 vCPUs (AMD EPYC).", "a film's single points in VASP, in r²SCAN+rVV10, r²SCAN, PBEsol and the LDA, with Bader's charges by critic2 (24 atoms): 715 s on 16 vCPUs (Intel Xeon).", "a film's one-shot HSE06 single point in VASP, after one in r²SCAN+rVV10 (24 atoms): 902 s on 16 vCPUs (AMD EPYC).", "a molecule's r²SCAN+rVV10 relaxation in VASP, and its single points in the other functionals (4 atoms): 344 s on 16 vCPUs (Intel Xeon)."]}